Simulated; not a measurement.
{"formula": "MgSn(PO4)2", "space_group": "C2/m", "property": "Seebeck coefficient against doping and temperature", "of": {"carriers": "electrons"}, "method": {"name": "Boltzmann equation at a constant relaxation time, on r²SCAN's bands with spin–orbit coupling", "program": "The DFT code and BoltzTraP2 26.3.1", "known_error": "In our only tests with gaps over 1 eV in r²SCAN, on three oxides and TiCoSb, whose gaps reach 2.2 eV, it fell short of all 14 measured coefficients, typically by a third."}, "notes": ["BoltzTraP2 interpolated the bands from 288 k-points that symmetry leaves distinct, and misses further points near the edges by about 1 meV.", "Each mass is that of one parabolic band with as many electrons and the same conductivity or Seebeck coefficient.", "The values without an axis are for grains of all orientations side by side. In so low a symmetry the axes are the conductivity's principal ones, which are found anew at each doping and temperature.", "While one sign of carrier conducts, the coefficient depends on how the relaxation time changes with energy, and not on its length. The second set of values has scattering in proportion to the density of states, which in doped crystals missed measurements by more, nearly always falling short, and sometimes had the wrong sign.", "The highest power factor is sought among the dopings of 10¹⁷ to 10²¹ per cm³ that give the coefficient the carriers' own sign, and leave the Fermi level within 0.5 eV of the gap.", "Doping only moves the Fermi level in the static crystal's bands, which is crude at 10²¹ per cm³. Phonon drag and polarons are left out, and whether the crystal can be so doped or so heated isn't calculated.", "The remaining notes are on the crystal's structure and ground state.", "The gap in r²SCAN is typically 20 to 30% too narrow, by our tests."], "structure": {"cell": {"a": 7.917, "b": 5.265, "c": 6.558, "beta": 91.28}, "sites": [["Mg", "2a", 0, 0, 0], ["Sn", "2c", 0, 0, 0.5], ["P", "4i", 0.3488, 0, 0.2544], ["O", "4i", 0.2432, 0, 0.0644], ["O", "4i", 0.2499, 0, 0.4537], ["O", "8j", 0.0347, 0.2584, 0.7385]], "relaxed_in": "r²SCAN", "starting_structure": "a calculated one, made by putting other elements into a structure from the Materials Project or the Crystallography Open Database and relaxing it with the learned potential PET-OMat"}, "values": {"net_doping_per_cm3": [1e+18, 1e+19, 1e+20, 1e+21], "seebeck_coefficient_microvolt_per_K": {"300 K": [-423, -231, -79, -19], "600 K": [-515, -318, -141, -41], "900 K": [-570, -373, -187, -63]}, "seebeck_coefficient_with_scattering_by_density_of_states_microvolt_per_K": {"300 K": [-371, -184, -49, 5], "600 K": [-461, -266, -95, 9], "900 K": [-512, -315, -131, 4]}, "seebeck_coefficient_by_axis_microvolt_per_K": {"best conducting": {"300 K": [-424, -232, -81, -25], "600 K": [-518, -322, -145, -55], "900 K": [-577, -380, -196, -86]}, "second": {"300 K": [-422, -230, -78, -13], "600 K": [-512, -316, -137, -25], "900 K": [-564, -367, -180, -38]}, "third": {"300 K": [-422, -230, -78, -14], "600 K": [-512, -316, -138, -27], "900 K": [-565, -367, -180, -39]}}, "conductivity_over_relaxation_time_1e18_per_ohm_m_s": {"300 K": [0.048, 0.47, 4.4, 30], "600 K": [0.045, 0.45, 4.3, 29], "900 K": [0.042, 0.42, 4.0, 28]}, "conductivity_over_relaxation_time_by_axis_1e18_per_ohm_m_s": {"best conducting": {"300 K": [0.059, 0.58, 5.6, 45], "600 K": [0.057, 0.56, 5.4, 44], "900 K": [0.054, 0.54, 5.2, 43]}, "second": {"300 K": [0.043, 0.43, 3.9, 23], "600 K": [0.04, 0.4, 3.7, 22], "900 K": [0.037, 0.37, 3.5, 20]}, "third": {"300 K": [0.041, 0.41, 3.8, 22], "600 K": [0.038, 0.38, 3.6, 21], "900 K": [0.035, 0.35, 3.3, 20]}}, "fermi_level_above_the_conduction_band_bottom_eV": {"300 K": [-0.06, 0.0, 0.13, 0.5], "600 K": [-0.18, -0.06, 0.11, 0.48], "900 K": [-0.32, -0.14, 0.07, 0.46]}, "conductivity_mass_in_electron_masses": {"300 K": [0.59, 0.6, 0.63, 0.94], "600 K": [0.63, 0.63, 0.66, 0.97], "900 K": [0.67, 0.67, 0.7, 1.0]}, "seebeck_mass_in_electron_masses": {"300 K": [0.58, 0.58, 0.59, 0.64], "600 K": [0.59, 0.59, 0.6, 0.68], "900 K": [0.6, 0.6, 0.61, 0.72]}, "highest_power_factor_over_relaxation_time_1e10_W_per_m_K2_s": {"300 K": 3.1, "600 K": 8.4, "900 K": 15}, "doping_at_that_power_factor_per_cm3": {"300 K": 4e+19, "600 K": 1e+20, "900 K": 2e+20}, "seebeck_coefficient_at_that_power_factor_microvolt_per_K": {"300 K": -130, "600 K": -136, "900 K": -142}, "gap_of_these_bands_eV": 3.79}, "ground_state": {"method": "r²SCAN", "program": "dft", "energy_above_hull_meV_per_atom": 11, "magnetic_order": "none"}, "notes_on_the_results": {"notes": ["The bands have a gap of 3.79 eV, against a gap of 3.78 eV without spin–orbit coupling.", "Within 0.3 eV of their bottom, the conduction bands have minima at Γ (one valley)."]}, "run_times": {"this_property": ["r²SCAN+SOC single point with band energies, 3 runs (12 atoms, 75 k-points): from 12 s (bands at 42 k-points) to 26 s (bands at 204 k-points) on 16 vCPUs (AMD EPYC), summing to 55 s.", "BoltzTraP2, band interpolation and Boltzmann transport (12 atoms, 7 bands, 288 irreducible k-points): 6 s on 4 vCPUs (Intel Xeon).", "BoltzTraP2, band interpolation and search for valleys (12 atoms, 7 bands, 288 irreducible k-points): 3 s on 4 vCPUs (Intel Xeon).", "Together these used 15 vCPU-minutes."]}}